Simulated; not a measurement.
{"material": "amorphous Zr₀.₈Ti₀.₂O₁.₄₅N₀.₃₆ on 4H-SiC", "family": "amorphous insulators on GaN and silicon carbide", "design": {"channel": "4H-SiC", "host": "Zr", "guest": "Ti", "share": 0.2, "nitrogen": 0.2}, "what": "one periodic stack of amorphous Zr₀.₈Ti₀.₂O₁.₄₅N₀.₃₆ and 4H-SiC(0001), with two interfaces", "formula": "Ti7Zr28C120H24N16O58Si120", "method": "Quenched from the melt with the learned potential PET-MAD, and partly relaxed in r²SCAN with the channel's inner planes held. The barriers use this stack's line-up, HSE06 edges for the channel, and dielectric-dependent PBE0 edges for the vibrating glass. The channel is two mirrored halves, whose backs are capped with hydrogen and face each other across a gap.", "check_against_measurements": {"summary": "Barriers for holes were compared with 18 photoemission values from three groups, mostly of simple oxides on GaN. A change of insulator within one group's values was 0.63 eV off, against 1.03 eV for predicting no change, but among the metal oxides alone it was hardly better than predicting no change. Barriers for electrons failed the same check (1.6 eV off, no better than no change), and oxynitrides, the interface's own dipole and the other properties are unchecked.", "properties": {"barrier for holes": {"bar": "missed, with an error in a change of 0.63 eV, where 0.5 was allowed and predicting no change gives 1.03", "least_change_taken_as_resolved": "0.65 eV"}}, "failed": {"barrier for electrons": "an error in a change of 1.63 eV, against a bar of 0.50 and 1.60 for predicting no change"}}, "known_limit": "Against 12 measured cases on GaN and SiC, ten of this method's conduction edges were within about 0.8 eV, as often high as low. MgO's was about 3 eV too low, and that of an oxide of Al and Ti 1.5 eV too high. So a change in the barrier for electrons between insulators was no better than predicting none.", "caveats": ["By our own rule, a cell is partly crystallised if its cations' strongest Bragg peak is over half a perfect crystal's. Glassy ones have 0.15 to 0.4 of it, and some lie between.", "The hybrid's gaps of these glasses can miss those of real films by about 2 eV either way. Silica's is 9.9 eV against a measured 8.9 (Afanas'ev and Stesmans, 2000), and MgO's barriers on GaN are 2.3 eV for holes and 0.1 for electrons, against a measured 1.2 and 2.8 (Supardan and colleagues, 2019)."], "quench_ps": 13.8, "partly_crystallised": false, "strongest_bragg_peak_of_the_cations": 0.4, "barriers_ev": {"electrons": -0.514, "holes": 1.491}, "r2scan_gap_at_one_k_point_ev": 1.607, "largest_force_left_ev_angstrom": 0.134, "structure_from_learned_potential": {"lattice_angstrom": [[9.228, 5.328, 0.0], [-9.228, 5.328, 0.0], [0.0, 0.0, 43.837]], "sites_fractional": [["Si", 0.0029, 0.501, 0.6257], ["Si", 0.1685, 0.8344, 0.6254], ["Si", 0.9982, 0.9994, 0.6261], ["Si", 0.1658, 0.3332, 0.6253], ["Si", 0.3377, 0.6729, 0.6256], ["Si", 0.3331, 0.1671, 0.6251], ["Si", 0.5025, 0.4977, 0.6259], ["Si", 0.6664, 0.8382, 0.6268], ["Si", 0.5005, 0.0042, 0.624], ["Si", 0.6711, 0.3336, 0.6266], ["Si", 0.8372, 0.6677, 0.6275], ["Si", 0.8338, 0.1668, 0.6248], ["C", 0.1688, 0.6674, 0.6114], ["C", 0.3326, 0.0008, 0.6106], ["C", 0.1657, 0.1668, 0.6114], ["C", 0.3352, 0.5023, 0.6118], ["C", 0.5019, 0.8366, 0.611], ["C", 0.503, 0.3323, 0.6113], ["C", 0.6693, 0.6698, 0.6129], ["C", 0.8327, 0.0001, 0.611], ["C", 0.6685, 0.1686, 0.6106], ["C", 0.8362, 0.5018, 0.6117], ["C", 0.0012, 0.8337, 0.6115], ["C", 0.0007, 0.3346, 0.611], ["Si", 0.1668, 0.6665, 0.5679], ["Si", 0.3328, 0.0001, 0.5676], ["Si", 0.1662, 0.1666, 0.5681], ["Si", 0.3337, 0.5005, 0.5682], ["Si", 0.5006, 0.8336, 0.5678], ["Si", 0.5008, 0.3331, 0.5681], ["Si", 0.6675, 0.6676, 0.5687], ["Si", 0.8329, 0.9995, 0.568], ["Si", 0.667, 0.1673, 0.5677], ["Si", 0.8337, 0.5005, 0.5683], ["Si", 0.9998, 0.8331, 0.5683], ["Si", 0.0001, 0.3337, 0.5678], ["C", 0.1667, 0.5, 0.5535], ["C", 0.3333, 0.8333, 0.5535], ["C", 0.1667, 1.0, 0.5535], ["C", 0.3333, 0.3333, 0.5535], ["C", 0.5, 0.6667, 0.5535], ["C", 0.5, 0.1667, 0.5535], ["C", 0.6667, 0.5, 0.5535], ["C", 0.8333, 0.8333, 0.5535], ["C", 0.6667, 1.0, 0.5535], ["C", 0.8333, 0.3333, 0.5535], ["C", 0.0, 0.6667, 0.5535], ["C", 0.0, 0.1667, 0.5535], ["Si", 0.1667, 0.5, 0.5103], ["Si", 0.3333, 0.8333, 0.5103], ["Si", 0.1667, 1.0, 0.5103], ["Si", 0.3333, 0.3333, 0.5103], ["Si", 0.5, 0.6667, 0.5103], ["Si", 0.5, 0.1667, 0.5103], ["Si", 0.6667, 0.5, 0.5103], ["Si", 0.8333, 0.8333, 0.5103], ["Si", 0.6667, 1.0, 0.5103], ["Si", 0.8333, 0.3333, 0.5103], ["Si", 0.0, 0.6667, 0.5103], ["Si", 0.0, 0.1667, 0.5103], ["C", 0.1667, 0.6667, 0.4959], ["C", 0.3333, 0.0, 0.4959], ["C", 0.1667, 0.1667, 0.4959], ["C", 0.3333, 0.5, 0.4959], ["C", 0.5, 0.8333, 0.4959], ["C", 0.5, 0.3333, 0.4959], ["C", 0.6667, 0.6667, 0.4959], ["C", 0.8333, 0.0, 0.4959], ["C", 0.6667, 0.1667, 0.4959], ["C", 0.8333, 0.5, 0.4959], ["C", 0.0, 0.8333, 0.4959], ["C", 0.0, 0.3333, 0.4959], ["Si", 0.1667, 0.6667, 0.4528], ["Si", 0.3333, 0.0, 0.4528], ["Si", 0.1667, 0.1667, 0.4528], ["Si", 0.3333, 0.5, 0.4528], ["Si", 0.5, 0.8333, 0.4528], ["Si", 0.5, 0.3333, 0.4528], ["Si", 0.6667, 0.6667, 0.4528], ["Si", 0.8333, 0.0, 0.4528], ["Si", 0.6667, 0.1667, 0.4528], ["Si", 0.8333, 0.5, 0.4528], ["Si", 0.0, 0.8333, 0.4528], ["Si", 0.0, 0.3333, 0.4528], ["C", 1.0, 0.5, 0.4386], ["C", 0.1667, 0.8333, 0.4386], ["C", 0.0, 0.0, 0.4386], ["C", 0.1667, 0.3333, 0.4386], ["C", 0.3333, 0.6667, 0.4386], ["C", 0.3333, 0.1667, 0.4386], ["C", 0.5, 0.5, 0.4386], ["C", 0.6667, 0.8333, 0.4386], ["C", 0.5, 1.0, 0.4386], ["C", 0.6667, 0.3333, 0.4386], ["C", 0.8333, 0.6667, 0.4386], ["C", 0.8333, 0.1667, 0.4386], ["Si", 1.0, 0.5, 0.3954], ["Si", 0.1667, 0.8333, 0.3954], ["Si", 0.0, 0.0, 0.3954], ["Si", 0.1667, 0.3333, 0.3954], ["Si", 0.3333, 0.6667, 0.3954], ["Si", 0.3333, 0.1667, 0.3954], ["Si", 0.5, 0.5, 0.3954], ["Si", 0.6667, 0.8333, 0.3954], ["Si", 0.5, 1.0, 0.3954], ["Si", 0.6667, 0.3333, 0.3954], ["Si", 0.8333, 0.6667, 0.3954], ["Si", 0.8333, 0.1667, 0.3954], ["C", 0.1667, 0.6667, 0.381], ["C", 0.3333, 0.0, 0.381], ["C", 0.1667, 0.1667, 0.381], ["C", 0.3333, 0.5, 0.381], ["C", 0.5, 0.8333, 0.381], ["C", 0.5, 0.3333, 0.381], ["C", 0.6667, 0.6667, 0.381], ["C", 0.8333, 0.0, 0.381], ["C", 0.6667, 0.1667, 0.381], ["C", 0.8333, 0.5, 0.381], ["C", 0.0, 0.8333, 0.381], ["C", 0.0, 0.3333, 0.381], ["H", 0.1667, 0.6667, 0.3566], ["H", 0.3333, 0.0, 0.3566], ["H", 0.1667, 0.1667, 0.3566], ["H", 0.3333, 0.5, 0.3566], ["H", 0.5, 0.8333, 0.3566], ["H", 0.5, 0.3333, 0.3566], ["H", 0.6667, 0.6667, 0.3566], ["H", 0.8333, 0.0, 0.3566], ["H", 0.6667, 0.1667, 0.3566], ["H", 0.8333, 0.5, 0.3566], ["H", 0.0, 0.8333, 0.3566], ["H", 0.0, 0.3333, 0.3566], ["Si", 0.0037, 0.5065, 0.9994], ["Si", 0.1672, 0.8381, 0.9995], ["Si", 0.0013, 0.0055, 0.0007], ["Si", 0.1689, 0.3396, 0.001], ["Si", 0.3341, 0.6718, 0.9999], ["Si", 0.3332, 0.1718, 0.9995], ["Si", 0.5044, 0.5077, 0.0001], ["Si", 0.6671, 0.8394, 0.9998], ["Si", 0.5008, 0.0063, 0.9997], ["Si", 0.6694, 0.3398, 0.9995], ["Si", 0.834, 0.6729, 0.9999], ["Si", 0.8338, 0.1717, 0.999], ["C", 0.1673, 0.6714, 0.0141], ["C", 0.334, 0.0046, 0.0138], ["C", 0.1681, 0.172, 0.0148], ["C", 0.3367, 0.506, 0.0145], ["C", 0.5002, 0.839, 0.014], ["C", 0.5022, 0.3384, 0.0138], ["C", 0.6681, 0.673, 0.0144], ["C", 0.8341, 0.0056, 0.0139], ["C", 0.6679, 0.1721, 0.0139], ["C", 0.8357, 0.505, 0.0135], ["C", 0.0009, 0.8374, 0.0144], ["C", 0.0002, 0.3379, 0.0137], ["Si", 0.1665, 0.6674, 0.0573], ["Si", 0.3334, 0.0007, 0.0571], ["Si", 0.1671, 0.1675, 0.0575], ["Si", 0.3342, 0.5011, 0.0574], ["Si", 0.4999, 0.8343, 0.0572], ["Si", 0.5004, 0.334, 0.0571], ["Si", 0.6668, 0.6678, 0.0574], ["Si", 0.8334, 0.0011, 0.0572], ["Si", 0.6668, 0.1676, 0.0572], ["Si", 0.8338, 0.5007, 0.0571], ["Si", 0.0002, 0.8338, 0.0573], ["Si", 0.9997, 0.3339, 0.0572], ["C", 0.1667, 0.5, 0.0717], ["C", 0.3333, 0.8333, 0.0717], ["C", 0.1667, 1.0, 0.0717], ["C", 0.3333, 0.3333, 0.0717], ["C", 0.5, 0.6667, 0.0717], ["C", 0.5, 0.1667, 0.0717], ["C", 0.6667, 0.5, 0.0717], ["C", 0.8333, 0.8333, 0.0717], ["C", 0.6667, 1.0, 0.0717], ["C", 0.8333, 0.3333, 0.0717], ["C", 0.0, 0.6667, 0.0717], ["C", 0.0, 0.1667, 0.0717], ["Si", 0.1667, 0.5, 0.1149], ["Si", 0.3333, 0.8333, 0.1149], ["Si", 0.1667, 1.0, 0.1149], ["Si", 0.3333, 0.3333, 0.1149], ["Si", 0.5, 0.6667, 0.1149], ["Si", 0.5, 0.1667, 0.1149], ["Si", 0.6667, 0.5, 0.1149], ["Si", 0.8333, 0.8333, 0.1149], ["Si", 0.6667, 1.0, 0.1149], ["Si", 0.8333, 0.3333, 0.1149], ["Si", 0.0, 0.6667, 0.1149], ["Si", 0.0, 0.1667, 0.1149], ["C", 0.1667, 0.6667, 0.1293], ["C", 0.3333, 0.0, 0.1293], ["C", 0.1667, 0.1667, 0.1293], ["C", 0.3333, 0.5, 0.1293], ["C", 0.5, 0.8333, 0.1293], ["C", 0.5, 0.3333, 0.1293], ["C", 0.6667, 0.6667, 0.1293], ["C", 0.8333, 0.0, 0.1293], ["C", 0.6667, 0.1667, 0.1293], ["C", 0.8333, 0.5, 0.1293], ["C", 0.0, 0.8333, 0.1293], ["C", 0.0, 0.3333, 0.1293], ["Si", 0.1667, 0.6667, 0.1723], ["Si", 0.3333, 0.0, 0.1723], ["Si", 0.1667, 0.1667, 0.1723], ["Si", 0.3333, 0.5, 0.1723], ["Si", 0.5, 0.8333, 0.1723], ["Si", 0.5, 0.3333, 0.1723], ["Si", 0.6667, 0.6667, 0.1723], ["Si", 0.8333, 0.0, 0.1723], ["Si", 0.6667, 0.1667, 0.1723], ["Si", 0.8333, 0.5, 0.1723], ["Si", 0.0, 0.8333, 0.1723], ["Si", 0.0, 0.3333, 0.1723], ["C", 1.0, 0.5, 0.1865], ["C", 0.1667, 0.8333, 0.1865], ["C", 0.0, 0.0, 0.1865], ["C", 0.1667, 0.3333, 0.1865], ["C", 0.3333, 0.6667, 0.1865], ["C", 0.3333, 0.1667, 0.1865], ["C", 0.5, 0.5, 0.1865], ["C", 0.6667, 0.8333, 0.1865], ["C", 0.5, 1.0, 0.1865], ["C", 0.6667, 0.3333, 0.1865], ["C", 0.8333, 0.6667, 0.1865], ["C", 0.8333, 0.1667, 0.1865], ["Si", 1.0, 0.5, 0.2297], ["Si", 0.1667, 0.8333, 0.2297], ["Si", 0.0, 0.0, 0.2297], ["Si", 0.1667, 0.3333, 0.2297], ["Si", 0.3333, 0.6667, 0.2297], ["Si", 0.3333, 0.1667, 0.2297], ["Si", 0.5, 0.5, 0.2297], ["Si", 0.6667, 0.8333, 0.2297], ["Si", 0.5, 1.0, 0.2297], ["Si", 0.6667, 0.3333, 0.2297], ["Si", 0.8333, 0.6667, 0.2297], ["Si", 0.8333, 0.1667, 0.2297], ["C", 0.1667, 0.6667, 0.2441], ["C", 0.3333, 0.0, 0.2441], ["C", 0.1667, 0.1667, 0.2441], ["C", 0.3333, 0.5, 0.2441], ["C", 0.5, 0.8333, 0.2441], ["C", 0.5, 0.3333, 0.2441], ["C", 0.6667, 0.6667, 0.2441], ["C", 0.8333, 0.0, 0.2441], ["C", 0.6667, 0.1667, 0.2441], ["C", 0.8333, 0.5, 0.2441], ["C", 0.0, 0.8333, 0.2441], ["C", 0.0, 0.3333, 0.2441], ["H", 0.1667, 0.6667, 0.2685], ["H", 0.3333, 0.0, 0.2685], ["H", 0.1667, 0.1667, 0.2685], ["H", 0.3333, 0.5, 0.2685], ["H", 0.5, 0.8333, 0.2685], ["H", 0.5, 0.3333, 0.2685], ["H", 0.6667, 0.6667, 0.2685], ["H", 0.8333, 0.0, 0.2685], ["H", 0.6667, 0.1667, 0.2685], ["H", 0.8333, 0.5, 0.2685], ["H", 0.0, 0.8333, 0.2685], ["H", 0.0, 0.3333, 0.2685], ["O", 0.675, 0.3456, 0.9611], ["O", 0.5064, 0.0284, 0.7786], ["O", 0.5748, 0.0964, 0.8344], ["Ti", 0.9486, 0.6041, 0.8687], ["Zr", 0.5696, 0.9088, 0.8129], ["Zr", 0.0267, 0.6831, 0.6931], ["N", 0.8991, 0.6698, 0.7838], ["N", 0.3996, 0.9955, 0.7219], ["Zr", 0.4653, 0.6513, 0.8733], ["Ti", 0.7735, 0.017, 0.7561], ["Zr", 0.3384, 0.5034, 0.6829], ["O", 0.4331, 0.7995, 0.8496], ["O", 0.5125, 0.51, 0.9621], ["O", 0.8077, 0.0091, 0.9032], ["N", 0.4982, 0.4852, 0.6647], ["O", 0.8161, 0.4382, 0.8507], ["O", 0.9847, 0.8563, 0.9053], ["O", 0.3505, 0.683, 0.6639], ["N", 0.1613, 0.7163, 0.8921], ["Zr", 0.5166, 0.6359, 0.7506], ["Zr", 0.1208, 0.329, 0.8728], ["N", 0.6526, 0.8257, 0.7785], ["N", 0.8437, 0.6654, 0.6678], ["Ti", 0.3098, 0.8501, 0.7527], ["Ti", 0.385, 0.0607, 0.8089], ["Zr", 0.3279, 0.1329, 0.706], ["O", 0.8379, 0.1741, 0.6619], ["O", 0.3231, 0.6705, 0.963], ["O", 0.8517, 0.9374, 0.7315], ["O", 0.8259, 0.1771, 0.9613], ["N", 0.0556, 0.0872, 0.8567], ["N", 0.4081, 0.2367, 0.8181], ["Zr", 0.8676, 0.9023, 0.8767], ["Zr", 0.8561, 0.3439, 0.9302], ["Zr", 0.6453, 0.9692, 0.9302], ["O", 0.134, 0.6914, 0.7373], ["O", 0.7729, 0.0957, 0.7985], ["N", 0.5118, 0.2947, 0.723], ["Zr", 0.0474, 0.972, 0.7537], ["Ti", 0.3261, 0.8668, 0.8779], ["O", 0.5103, 0.0224, 0.9617], ["O", 0.0102, 0.0083, 0.9637], ["O", 0.165, 0.8441, 0.962], ["O", 0.1662, 0.8203, 0.6628], ["N", 0.7074, 0.1022, 0.7243], ["Zr", 0.8788, 0.3207, 0.6942], ["O", 0.065, 0.4607, 0.785], ["O", 0.3331, 0.3568, 0.8592], ["O", 0.6542, 0.6929, 0.8979], ["Zr", 0.9341, 0.5278, 0.7608], ["O", 0.0093, 0.5062, 0.9611], ["O", 0.1799, 0.2708, 0.8035], ["O", 0.9775, 0.1357, 0.7664], ["O", 0.0825, 0.6408, 0.8322], ["Zr", 0.1594, 0.347, 0.7578], ["O", 0.326, 0.1599, 0.6622], ["Zr", 0.9749, 0.1192, 0.8153], ["O", 0.5723, 0.5291, 0.7853], ["O", 0.7341, 0.8813, 0.8385], ["N", 0.2153, 0.9434, 0.7776], ["O", 0.5445, 0.5958, 0.8372], ["Zr", 0.3273, 0.3548, 0.9356], ["O", 0.8211, 0.67, 0.9629], ["O", 0.3295, 0.5188, 0.7867], ["Zr", 0.5335, 0.9268, 0.6979], ["O", 0.6648, 0.8529, 0.6654], ["O", 0.5161, 0.3656, 0.9138], ["O", 0.3378, 0.7704, 0.7936], ["Zr", 0.1895, 0.597, 0.9269], ["Zr", 0.7658, 0.2691, 0.8236], ["O", 0.4404, 0.774, 0.7318], ["O", 0.7506, 0.3357, 0.7807], ["O", 0.3279, 0.4653, 0.7283], ["O", 0.3219, 0.5183, 0.9071], ["Zr", 0.6005, 0.196, 0.7465], ["O", 0.0239, 0.8542, 0.7154], ["N", 0.0319, 0.4012, 0.9048], ["O", 0.8973, 0.732, 0.8491], ["O", 0.1938, 0.1636, 0.7358], ["O", 0.6884, 0.3389, 0.6639], ["O", 0.3337, 0.0387, 0.9015], ["O", 0.1931, 0.1949, 0.9069], ["Zr", 0.7337, 0.7094, 0.8066], ["O", 0.2433, 0.5208, 0.8475], ["O", 0.9562, 0.9241, 0.7999], ["N", 0.3331, 0.1753, 0.96], ["O", 0.6628, 0.8489, 0.9628], ["Ti", 0.3976, 0.4109, 0.8156], ["O", 0.0261, 0.3577, 0.7259], ["Zr", 0.8242, 0.8309, 0.6908], ["Zr", 0.6536, 0.4782, 0.6955], ["Zr", 0.498, 0.1797, 0.9322], ["O", 0.4608, 0.8337, 0.9055], ["O", 0.9789, 0.9856, 0.6629], ["Zr", 0.6921, 0.569, 0.928], ["O", 0.9455, 0.2667, 0.8424], ["O", 0.1806, 0.3519, 0.9638], ["O", 0.4995, 0.0064, 0.661], ["O", 0.006, 0.5018, 0.6644], ["O", 0.1672, 0.3423, 0.6629], ["O", 0.6692, 0.1717, 0.9124], ["N", 0.8417, 0.4775, 0.7179], ["Ti", 0.2152, 0.5892, 0.811], ["Zr", 0.2698, 0.1419, 0.8639], ["N", 0.6496, 0.653, 0.717], ["Zr", 0.1343, 0.9803, 0.9348], ["Zr", 0.0702, 0.8113, 0.8129], ["N", 0.2642, 0.9555, 0.8428], ["O", 0.8393, 0.5237, 0.9079]]}, "structure_after_r2scan": {"lattice_angstrom": [[9.228, 5.328, 0.0], [-9.228, 5.328, 0.0], [0.0, 0.0, 43.837]], "sites_fractional": [["Si", 0.0016, 0.4977, 0.6253], ["Si", 0.167, 0.8308, 0.6255], ["Si", 0.9966, 0.9963, 0.626], ["Si", 0.167, 0.333, 0.6256], ["Si", 0.338, 0.6703, 0.6254], ["Si", 0.3319, 0.1637, 0.6248], ["Si", 0.5016, 0.4937, 0.6248], ["Si", 0.6655, 0.8349, 0.6257], ["Si", 0.4998, 0.0011, 0.624], ["Si", 0.6698, 0.3301, 0.6258], ["Si", 0.835, 0.6641, 0.6272], ["Si", 0.8335, 0.164, 0.6242], ["C", 0.1685, 0.6647, 0.6116], ["C", 0.3317, 0.9975, 0.6107], ["C", 0.1647, 0.1651, 0.6117], ["C", 0.3353, 0.5007, 0.6114], ["C", 0.501, 0.8343, 0.6106], ["C", 0.5018, 0.3284, 0.6107], ["C", 0.6683, 0.6668, 0.6123], ["C", 0.8324, 0.9977, 0.6106], ["C", 0.6676, 0.1653, 0.6104], ["C", 0.8352, 0.4992, 0.6115], ["C", 0.0004, 0.8313, 0.6116], ["C", 0.001, 0.3325, 0.6109], ["Si", 0.1669, 0.666, 0.568], ["Si", 0.3327, 0.9994, 0.5677], ["Si", 0.1659, 0.1662, 0.5682], ["Si", 0.3336, 0.5003, 0.568], ["Si", 0.5003, 0.8333, 0.5676], ["Si", 0.5005, 0.3321, 0.5678], ["Si", 0.6675, 0.6671, 0.5684], ["Si", 0.8329, 0.9993, 0.5677], ["Si", 0.6666, 0.1666, 0.5676], ["Si", 0.8336, 0.5001, 0.5682], ["Si", 0.9998, 0.8327, 0.5683], ["Si", 0.0003, 0.3334, 0.5678], ["C", 0.1667, 0.5, 0.5535], ["C", 0.3333, 0.8333, 0.5535], ["C", 0.1667, 1.0, 0.5535], ["C", 0.3333, 0.3333, 0.5535], ["C", 0.5, 0.6667, 0.5535], ["C", 0.5, 0.1667, 0.5535], ["C", 0.6667, 0.5, 0.5535], ["C", 0.8333, 0.8333, 0.5535], ["C", 0.6667, 1.0, 0.5535], ["C", 0.8333, 0.3333, 0.5535], ["C", 0.0, 0.6667, 0.5535], ["C", 0.0, 0.1667, 0.5535], ["Si", 0.1667, 0.5, 0.5103], ["Si", 0.3333, 0.8333, 0.5103], ["Si", 0.1667, 1.0, 0.5103], ["Si", 0.3333, 0.3333, 0.5103], ["Si", 0.5, 0.6667, 0.5103], ["Si", 0.5, 0.1667, 0.5103], ["Si", 0.6667, 0.5, 0.5103], ["Si", 0.8333, 0.8333, 0.5103], ["Si", 0.6667, 1.0, 0.5103], ["Si", 0.8333, 0.3333, 0.5103], ["Si", 0.0, 0.6667, 0.5103], ["Si", 0.0, 0.1667, 0.5103], ["C", 0.1667, 0.6667, 0.4959], ["C", 0.3333, 0.0, 0.4959], ["C", 0.1667, 0.1667, 0.4959], ["C", 0.3333, 0.5, 0.4959], ["C", 0.5, 0.8333, 0.4959], ["C", 0.5, 0.3333, 0.4959], ["C", 0.6667, 0.6667, 0.4959], ["C", 0.8333, 0.0, 0.4959], ["C", 0.6667, 0.1667, 0.4959], ["C", 0.8333, 0.5, 0.4959], ["C", 0.0, 0.8333, 0.4959], ["C", 0.0, 0.3333, 0.4959], ["Si", 0.1667, 0.6667, 0.4528], ["Si", 0.3333, 0.0, 0.4528], ["Si", 0.1667, 0.1667, 0.4528], ["Si", 0.3333, 0.5, 0.4528], ["Si", 0.5, 0.8333, 0.4528], ["Si", 0.5, 0.3333, 0.4528], ["Si", 0.6667, 0.6667, 0.4528], ["Si", 0.8333, 0.0, 0.4528], ["Si", 0.6667, 0.1667, 0.4528], ["Si", 0.8333, 0.5, 0.4528], ["Si", 0.0, 0.8333, 0.4528], ["Si", 0.0, 0.3333, 0.4528], ["C", 1.0, 0.5, 0.4386], ["C", 0.1667, 0.8333, 0.4386], ["C", 0.0, 0.0, 0.4386], ["C", 0.1667, 0.3333, 0.4386], ["C", 0.3333, 0.6667, 0.4386], ["C", 0.3333, 0.1667, 0.4386], ["C", 0.5, 0.5, 0.4386], ["C", 0.6667, 0.8333, 0.4386], ["C", 0.5, 1.0, 0.4386], ["C", 0.6667, 0.3333, 0.4386], ["C", 0.8333, 0.6667, 0.4386], ["C", 0.8333, 0.1667, 0.4386], ["Si", 1.0, 0.5, 0.3954], ["Si", 0.1667, 0.8333, 0.3954], ["Si", 0.0, 0.0, 0.3954], ["Si", 0.1667, 0.3333, 0.3954], ["Si", 0.3333, 0.6667, 0.3954], ["Si", 0.3333, 0.1667, 0.3954], ["Si", 0.5, 0.5, 0.3954], ["Si", 0.6667, 0.8333, 0.3954], ["Si", 0.5, 1.0, 0.3954], ["Si", 0.6667, 0.3333, 0.3954], ["Si", 0.8333, 0.6667, 0.3954], ["Si", 0.8333, 0.1667, 0.3954], ["C", 0.1667, 0.6667, 0.381], ["C", 0.3333, 0.0, 0.381], ["C", 0.1667, 0.1667, 0.381], ["C", 0.3333, 0.5, 0.381], ["C", 0.5, 0.8333, 0.381], ["C", 0.5, 0.3333, 0.381], ["C", 0.6667, 0.6667, 0.381], ["C", 0.8333, 0.0, 0.381], ["C", 0.6667, 0.1667, 0.381], ["C", 0.8333, 0.5, 0.381], ["C", 0.0, 0.8333, 0.381], ["C", 0.0, 0.3333, 0.381], ["H", 0.1667, 0.6667, 0.3566], ["H", 0.3333, 0.0, 0.3566], ["H", 0.1667, 0.1667, 0.3566], ["H", 0.3333, 0.5, 0.3566], ["H", 0.5, 0.8333, 0.3566], ["H", 0.5, 0.3333, 0.3566], ["H", 0.6667, 0.6667, 0.3566], ["H", 0.8333, 0.0, 0.3566], ["H", 0.6667, 0.1667, 0.3566], ["H", 0.8333, 0.5, 0.3566], ["H", 0.0, 0.8333, 0.3566], ["H", 0.0, 0.3333, 0.3566], ["Si", 0.0012, 0.5016, 0.9994], ["Si", 0.1648, 0.8337, 0.9997], ["Si", 0.9987, 0.0014, 0.0007], ["Si", 0.1669, 0.3358, 0.0008], ["Si", 0.3318, 0.6675, 0.9998], ["Si", 0.3305, 0.1664, 0.9995], ["Si", 0.5015, 0.5028, 0.0], ["Si", 0.6649, 0.8345, 0.9999], ["Si", 0.4986, 0.0014, 0.9998], ["Si", 0.6668, 0.3351, 0.9994], ["Si", 0.8317, 0.6683, 0.9999], ["Si", 0.8314, 0.1663, 0.9992], ["C", 0.1652, 0.6674, 0.0139], ["C", 0.3321, 0.0003, 0.0139], ["C", 0.1659, 0.1684, 0.0146], ["C", 0.3347, 0.5023, 0.0143], ["C", 0.4983, 0.8347, 0.0139], ["C", 0.4999, 0.3342, 0.0136], ["C", 0.666, 0.6686, 0.0143], ["C", 0.8319, 0.0011, 0.014], ["C", 0.6659, 0.1682, 0.0138], ["C", 0.8338, 0.501, 0.0134], ["C", 0.9986, 0.8336, 0.0143], ["C", 0.9985, 0.3338, 0.0137], ["Si", 0.1661, 0.6667, 0.0572], ["Si", 0.3331, 1.0, 0.0572], ["Si", 0.1667, 0.1669, 0.0574], ["Si", 0.334, 0.5006, 0.0574], ["Si", 0.4994, 0.8335, 0.0572], ["Si", 0.4999, 0.3332, 0.0571], ["Si", 0.6663, 0.667, 0.0574], ["Si", 0.833, 0.0003, 0.0572], ["Si", 0.6665, 0.167, 0.0571], ["Si", 0.8335, 0.5, 0.057], ["Si", 0.9996, 0.8331, 0.0573], ["Si", 0.9994, 0.3332, 0.0572], ["C", 0.1667, 0.5, 0.0717], ["C", 0.3333, 0.8333, 0.0717], ["C", 0.1667, 1.0, 0.0717], ["C", 0.3333, 0.3333, 0.0717], ["C", 0.5, 0.6667, 0.0717], ["C", 0.5, 0.1667, 0.0717], ["C", 0.6667, 0.5, 0.0717], ["C", 0.8333, 0.8333, 0.0717], ["C", 0.6667, 1.0, 0.0717], ["C", 0.8333, 0.3333, 0.0717], ["C", 0.0, 0.6667, 0.0717], ["C", 0.0, 0.1667, 0.0717], ["Si", 0.1667, 0.5, 0.1149], ["Si", 0.3333, 0.8333, 0.1149], ["Si", 0.1667, 1.0, 0.1149], ["Si", 0.3333, 0.3333, 0.1149], ["Si", 0.5, 0.6667, 0.1149], ["Si", 0.5, 0.1667, 0.1149], ["Si", 0.6667, 0.5, 0.1149], ["Si", 0.8333, 0.8333, 0.1149], ["Si", 0.6667, 1.0, 0.1149], ["Si", 0.8333, 0.3333, 0.1149], ["Si", 0.0, 0.6667, 0.1149], ["Si", 0.0, 0.1667, 0.1149], ["C", 0.1667, 0.6667, 0.1293], ["C", 0.3333, 0.0, 0.1293], ["C", 0.1667, 0.1667, 0.1293], ["C", 0.3333, 0.5, 0.1293], ["C", 0.5, 0.8333, 0.1293], ["C", 0.5, 0.3333, 0.1293], ["C", 0.6667, 0.6667, 0.1293], ["C", 0.8333, 0.0, 0.1293], ["C", 0.6667, 0.1667, 0.1293], ["C", 0.8333, 0.5, 0.1293], ["C", 0.0, 0.8333, 0.1293], ["C", 0.0, 0.3333, 0.1293], ["Si", 0.1667, 0.6667, 0.1723], ["Si", 0.3333, 0.0, 0.1723], ["Si", 0.1667, 0.1667, 0.1723], ["Si", 0.3333, 0.5, 0.1723], ["Si", 0.5, 0.8333, 0.1723], ["Si", 0.5, 0.3333, 0.1723], ["Si", 0.6667, 0.6667, 0.1723], ["Si", 0.8333, 0.0, 0.1723], ["Si", 0.6667, 0.1667, 0.1723], ["Si", 0.8333, 0.5, 0.1723], ["Si", 0.0, 0.8333, 0.1723], ["Si", 0.0, 0.3333, 0.1723], ["C", 1.0, 0.5, 0.1865], ["C", 0.1667, 0.8333, 0.1865], ["C", 0.0, 0.0, 0.1865], ["C", 0.1667, 0.3333, 0.1865], ["C", 0.3333, 0.6667, 0.1865], ["C", 0.3333, 0.1667, 0.1865], ["C", 0.5, 0.5, 0.1865], ["C", 0.6667, 0.8333, 0.1865], ["C", 0.5, 1.0, 0.1865], ["C", 0.6667, 0.3333, 0.1865], ["C", 0.8333, 0.6667, 0.1865], ["C", 0.8333, 0.1667, 0.1865], ["Si", 1.0, 0.5, 0.2297], ["Si", 0.1667, 0.8333, 0.2297], ["Si", 0.0, 0.0, 0.2297], ["Si", 0.1667, 0.3333, 0.2297], ["Si", 0.3333, 0.6667, 0.2297], ["Si", 0.3333, 0.1667, 0.2297], ["Si", 0.5, 0.5, 0.2297], ["Si", 0.6667, 0.8333, 0.2297], ["Si", 0.5, 1.0, 0.2297], ["Si", 0.6667, 0.3333, 0.2297], ["Si", 0.8333, 0.6667, 0.2297], ["Si", 0.8333, 0.1667, 0.2297], ["C", 0.1667, 0.6667, 0.2441], ["C", 0.3333, 0.0, 0.2441], ["C", 0.1667, 0.1667, 0.2441], ["C", 0.3333, 0.5, 0.2441], ["C", 0.5, 0.8333, 0.2441], ["C", 0.5, 0.3333, 0.2441], ["C", 0.6667, 0.6667, 0.2441], ["C", 0.8333, 0.0, 0.2441], ["C", 0.6667, 0.1667, 0.2441], ["C", 0.8333, 0.5, 0.2441], ["C", 0.0, 0.8333, 0.2441], ["C", 0.0, 0.3333, 0.2441], ["H", 0.1667, 0.6667, 0.2685], ["H", 0.3333, 0.0, 0.2685], ["H", 0.1667, 0.1667, 0.2685], ["H", 0.3333, 0.5, 0.2685], ["H", 0.5, 0.8333, 0.2685], ["H", 0.5, 0.3333, 0.2685], ["H", 0.6667, 0.6667, 0.2685], ["H", 0.8333, 0.0, 0.2685], ["H", 0.6667, 0.1667, 0.2685], ["H", 0.8333, 0.5, 0.2685], ["H", 0.0, 0.8333, 0.2685], ["H", 0.0, 0.3333, 0.2685], ["O", 0.67, 0.3379, 0.9608], ["O", 0.4864, 0.9972, 0.7781], ["O", 0.5642, 0.0709, 0.8336], ["Ti", 0.9386, 0.5773, 0.8694], ["Zr", 0.5553, 0.8814, 0.8136], ["Zr", 0.0193, 0.6732, 0.6929], ["N", 0.8829, 0.6389, 0.785], ["N", 0.3811, 0.9683, 0.7215], ["Zr", 0.4598, 0.6286, 0.8728], ["Ti", 0.7567, 0.988, 0.7562], ["Zr", 0.3508, 0.5042, 0.6841], ["O", 0.4207, 0.7728, 0.8501], ["O", 0.5064, 0.5, 0.9618], ["O", 0.7964, 0.9909, 0.9021], ["N", 0.4973, 0.4738, 0.6632], ["O", 0.8101, 0.4124, 0.8504], ["O", 0.9758, 0.8395, 0.906], ["O", 0.3556, 0.6817, 0.664], ["N", 0.1519, 0.6927, 0.8924], ["Zr", 0.4959, 0.6084, 0.7511], ["Zr", 0.1062, 0.3013, 0.8734], ["N", 0.6354, 0.7977, 0.7784], ["N", 0.8364, 0.6584, 0.6677], ["Ti", 0.2976, 0.8243, 0.7529], ["Ti", 0.3686, 0.0318, 0.8089], ["Zr", 0.3135, 0.1097, 0.7049], ["O", 0.8386, 0.1688, 0.6613], ["O", 0.3204, 0.6641, 0.9628], ["O", 0.8349, 0.903, 0.733], ["O", 0.8219, 0.1662, 0.9615], ["N", 0.0421, 0.057, 0.8562], ["N", 0.3949, 0.2101, 0.8167], ["Zr", 0.8521, 0.8746, 0.8776], ["Zr", 0.8498, 0.3297, 0.9309], ["Zr", 0.6387, 0.9568, 0.9305], ["O", 0.1199, 0.672, 0.7377], ["O", 0.7587, 0.0659, 0.7986], ["N", 0.5034, 0.2696, 0.7209], ["Zr", 0.0372, 0.9526, 0.7538], ["Ti", 0.3167, 0.8455, 0.8787], ["O", 0.5057, 0.0131, 0.9618], ["O", 0.0047, 0.0022, 0.9636], ["O", 0.1605, 0.8382, 0.9622], ["O", 0.1618, 0.8139, 0.6629], ["N", 0.6874, 0.0676, 0.7242], ["Zr", 0.8714, 0.3129, 0.6927], ["O", 0.0508, 0.4339, 0.7852], ["O", 0.3157, 0.3268, 0.8578], ["O", 0.6468, 0.6726, 0.8979], ["Zr", 0.9204, 0.5008, 0.7603], ["O", 0.0047, 0.4964, 0.961], ["O", 0.1653, 0.2384, 0.8022], ["O", 0.9622, 0.1086, 0.7658], ["O", 0.0732, 0.6186, 0.8321], ["Zr", 0.1412, 0.3213, 0.7575], ["O", 0.3221, 0.1528, 0.6618], ["Zr", 0.9623, 0.0921, 0.8152], ["O", 0.5581, 0.5035, 0.7841], ["O", 0.7134, 0.8456, 0.8392], ["N", 0.1991, 0.9163, 0.7786], ["O", 0.5309, 0.5619, 0.8372], ["Zr", 0.3219, 0.3407, 0.9356], ["O", 0.8182, 0.6619, 0.9627], ["O", 0.313, 0.4878, 0.7869], ["Zr", 0.5111, 0.8971, 0.6964], ["O", 0.6618, 0.8437, 0.6642], ["O", 0.5079, 0.3505, 0.9138], ["O", 0.3281, 0.7408, 0.7937], ["Zr", 0.1848, 0.5779, 0.9276], ["Zr", 0.7548, 0.2434, 0.823], ["O", 0.4171, 0.7452, 0.7312], ["O", 0.7377, 0.3037, 0.7791], ["O", 0.3077, 0.4404, 0.7281], ["O", 0.3164, 0.5006, 0.9063], ["Zr", 0.5821, 0.1635, 0.7459], ["O", 0.0193, 0.8447, 0.7146], ["N", 0.024, 0.3804, 0.9052], ["O", 0.8859, 0.7041, 0.8505], ["O", 0.1834, 0.1427, 0.7355], ["O", 0.6864, 0.332, 0.6632], ["O", 0.3246, 0.0209, 0.9017], ["O", 0.1837, 0.1796, 0.9067], ["Zr", 0.7177, 0.6798, 0.8064], ["O", 0.2299, 0.4929, 0.8474], ["O", 0.9364, 0.8939, 0.7995], ["N", 0.3275, 0.165, 0.9598], ["O", 0.6593, 0.8395, 0.9627], ["Ti", 0.3813, 0.381, 0.8152], ["O", 0.0028, 0.3356, 0.7269], ["Zr", 0.8169, 0.8229, 0.6898], ["Zr", 0.643, 0.462, 0.6951], ["Zr", 0.4906, 0.1651, 0.9322], ["O", 0.455, 0.8236, 0.9059], ["O", 0.9716, 0.9773, 0.6629], ["Zr", 0.6863, 0.5523, 0.9292], ["O", 0.9341, 0.2391, 0.8421], ["O", 0.1789, 0.3473, 0.9635], ["O", 0.498, 0.001, 0.6613], ["O", 0.0019, 0.4956, 0.6641], ["O", 0.1746, 0.3499, 0.6631], ["O", 0.6636, 0.1597, 0.9128], ["N", 0.8361, 0.4712, 0.7167], ["Ti", 0.2014, 0.5622, 0.8115], ["Zr", 0.256, 0.1153, 0.8639], ["N", 0.6183, 0.6303, 0.7147], ["Zr", 0.1248, 0.9683, 0.9353], ["Zr", 0.0522, 0.785, 0.8139], ["N", 0.2539, 0.9294, 0.8431], ["O", 0.8305, 0.5054, 0.9078]]}, "definitions": "The barrier for holes is the channel's valence edge less the insulator's, and that for electrons is the insulator's conduction edge less the channel's. By our own rule, the glass's valence edge passes over one filled level for every 20 anions, which in oxides usually puts it 0.2 to 0.7 eV under the highest, and with nitrogen can put it further. Its conduction edge passes over up to as many empty levels that are spread over fewer than ten atoms.", "run_times": ["r²SCAN and HSE06 on the channel's crystal (8 atoms): 8 s on 16 vCPUs (Intel Xeon).", "melt, quench and vibrations of the glass with PET-MAD, 6 runs (99 atoms): 643 to 735 s each on 4 vCPUs (Intel Xeon).", "r²SCAN relaxation of the glass in the DFT code, 6 runs (99 atoms): 232 to 720 s each on 16 vCPUs (Intel Xeon).", "levels of the glass in the DFT code, once with HSE06 and twice with dielectric-dependent PBE0, 6 runs (99 atoms): 301 to 683 s each on 16 vCPUs (Intel Xeon).", "melt and quench of the insulator on the channel with PET-MAD, 10 runs (277 atoms): 645 to 2,069 s each on 16 vCPUs (AMD EPYC, Intel Xeon).", "r²SCAN relaxation of the stack in the DFT code, 10 runs (373 atoms): 207 to 551 s each on 16 vCPUs (Intel Xeon)."]}